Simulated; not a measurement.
{"formula": "ZrSe3", "space_group": "P2_1/m", "property": "the electronic permittivity and Born charges in a chosen functional, on the same structure", "method": {"name": "the electrons' response, starting from the crystal as relaxed in r²SCAN+rVV10", "program": "our DFT code", "settings": {"functional": "hse06"}, "as_run": ["Our DFT code calculated the response to a field by perturbation theory in HSE06, on the structure from r²SCAN+rVV10."], "in_general": "Perturbation theory in the chosen functional, with no U, gives the electrons' response to a uniform field, with local fields and exchange and correlation. The structure and magnetic order stay the ground state's, so a difference between functionals is the electrons' alone. Against about 20 crystals' measurements, the mean permittivity in PBEsol was typically 10% high, in r²SCAN 4% high and in HSE06 2% off, more at narrow gaps. Our DFT code, or in a repeat VASP, gives the permittivity and the Born charges, and our own scripts impose the crystal's symmetry and the charges' sum rule, and take square roots for the indices.", "caveats": ["Those differ slightly, which adds to the error of any difference between the runs, and can by itself fail a check."]}, "notes": ["Our DFT code calculated the response to a field by perturbation theory in HSE06, on the structure from r²SCAN+rVV10."], "caution": "Some of these results are doubtful; see the notes after them.", "values": {"electronic_permittivity_in_HSE06": null, "refractive_index_in_HSE06": null, "birefringence_in_HSE06": null}, "structure": {"cell": {"a": 5.438, "b": 3.762, "c": 9.494, "beta": 97.56}, "sites": [["Zr", "2e", 0.2144, 0.25, 0.3435], ["Se", "2e", 0.0446, 0.25, 0.8267], ["Se", "2e", 0.6141, 0.25, 0.8326], ["Se", "2e", 0.737, 0.25, 0.4456]], "relaxed_in": "r²SCAN+rVV10", "starting_structure": "a measured one from the Crystallography Open Database"}, "notes_on_the_results": {"notes": ["This tool's values are printed only as calculated, and are too unsure to count as results. The response to a field didn't converge with the k-points of our usual mesh, and no finer one was run.", "Electronic permittivity ε∞, with the ions held: 9.18 along b, and from 5.99 to 9.65 in the plane of a and c, with a mean of 8.27. Well below the gap and above the vibrations, the mean gives a refractive index of 2.876, and the birefringence is 0.660. Light that passes straight through the layers has indices of 3.029 and 3.106, which differ by 0.077.", "Born charges in e, as means over directions: Zr +3.40 (principal values +1.98, +2.69 and +5.54), Se1 −0.79 (principal values −1.56, −0.76 and −0.07), Se2 −0.73 (principal values −1.61, −0.66 and +0.08), Se3 −1.88 (principal values −2.37, −2.15 and −1.11)."]}, "run_times": {"this_calculation": ["Our DFT code, HSE06 single point (8 atoms, 48 k-points): 28 s on 16 vCPUs (AMD EPYC).", "Our DFT code, HSE06 DFPT permittivity and Born charges with their ground state (8 atoms, 48 k-points): 14 min on 16 vCPUs (Intel Xeon).", "Our DFT code, r²SCAN DFPT permittivity and Born charges with their ground state (8 atoms, 48 k-points): 50 s on 16 vCPUs (Intel Xeon).", "Our DFT code, r²SCAN DFPT permittivity and Born charges with their ground state (8 atoms, 120 k-points, 480-point k-mesh for the density and further k-points of its own for the field's response): 1.9 min on 16 vCPUs (AMD EPYC).", "Together these used 4.6 vCPU-hours."]}}